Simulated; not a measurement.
{"step": "O–H → H on another O, sought towards the channel's middle, in a cell of charge +1", "site": "one of the stack's own O atoms", "place": "2.8 Å into the amorphous InGa₃Zn₂O₈ from interface 2, amorphous InGa₃Zn₂O₈ over amorphous Al₂O₃", "stack": "amorphous Al₂O₃ on amorphous InGa₃Zn₂O₈", "series": ["a proton's hop in amorphous InGa₃Zn₂O₈, towards the channel's middle, in a stack of amorphous Al₂O₃ on amorphous InGa₃Zn₂O₈, by its depth at interface 2, amorphous InGa₃Zn₂O₈ over amorphous Al₂O₃"], "model": "The clean cell has 270 atoms and is 11.0 × 11.0 Å in the plane. It repeats 14 Å of amorphous InGa₃Zn₂O₈ and 11 Å of amorphous Al₂O₃, with no vacuum. The periodic stack has 14 Å of amorphous InGa₃Zn₂O₈ and 11 Å of amorphous Al₂O₃, with two abrupt interfaces and no hydrogen. Both glasses were melted and quenched together, with walls to keep their cations from mixing, on the learned potential NEP89, and then annealed on the learned potential PET-MAD, while a restraint kept the layers from polarising along the normal. This one was chosen from 8 that r²SCAN relaxed, by their energies, gaps, built-in fields and odd coordinations. It was quenched as InGaZnO₄, and Ga then replaced half of the In, evenly in depth and on the sites with fewer neighbours. r²SCAN aged it by keeping whichever of 1022 local disturbances lowered it, and relaxed its atoms and its period at a fixed area. The glass rearranged on that replacement, with atoms moving by up to 2.2 Å, so a site may have other neighbours than in the InGaZnO₄ stack. It is one model of many possible local structures.", "method": "Plane-wave PAW DFT in our DFT code, with waves that fade out about a cutoff of 510 eV and end at 561, the one k-point (¼, ¼, ¼) and 0.01 eV of Gaussian smearing. A model of springs sketched routes for this step, with its possible partners and the sides from which they meet. A learned potential followed those, and proposed 4 routes. The meta-GGA r²SCAN took a single point at each one's top, and relaxed the ends of each, with all atoms free in a fixed lattice. It ran a climbing-image nudged elastic band of five inner images on 3 of them, and the one with about the lowest top is given, with a preference for the named bonds and for low ends. The screened hybrid HSE06 then relaxed that route's ends and band again. The values in the double range-separated hybrid HISS are single points on HSE06's structures. A charge's periodic images are removed by this study's own solution of Komsa and Pasquarello's model for layered dielectrics. A band edge is the bulk's in the same functional, lined up by the potential in its layer. Every functional's start, top and end were solved with a search for lower electronic states. This is one step at one site of one model, and another mechanism can be lower. The energies have no vibrations, tunnelling or temperature.", "known_errors": "Against 10 measured activation energies of H₂'s reaction with dangling bonds and of the H's loss, with zero-point terms, HSE06 was 0.35 eV off on average (16% of their size). That missed our marks, but beat predicting no change between like cases. The others' mean misses were: HISS 0.36 eV (17%), r²SCAN 0.39 eV (18%). At the Si and Ge of a channel, its barriers counted from H₂ in the gas were on average 0.33 eV too low (21%), and its energies to free an H atom 0.48 eV too high (18%). Some of the measured barriers count from H₂ dissolved in the oxide, which could move that first error by 0.1 eV (6%) either way. Those are all in Si, SiGe, SiC or SiO₂, and no other material's, passivant's or step's energy was checked. In 162 cases drawn at random, a wider search from another seed found a top over 0.1 eV lower in r²SCAN for 11, by up to 1.05 eV (65% of its barrier). In 124 cases, VASP's r²SCAN barrier on the same structures differed by 0.01 eV on average (0.9%).", "notes": ["In r²SCAN another route's end, with the products placed otherwise, lies 0.18 eV under this one's, so the barrier from there is that much higher.", "The two paths differ in whether Zn42–O227, Ga6–O258 and Zn42–O258 change, so some of the functionals' spread may come from that."], "conventions": "The reaction energy is the end's less the start's. Each is this route's own local minimum, with the reactants or the products side by side, and their lowest form can lie well under it. Atoms keep their numbers in the clean stack, but for added ones and the site's own H, which follow those, and z runs across the layers. Each near atom is given in one periodic image, so a bond may cross the cell's edge. An IAO charge is an atom's charge in our DFT code's intrinsic atomic orbitals. This thin cell's gap is wider than the bulk's, so it can hold a carrier on atoms that it would leave in a thick layer.", "bonds_in_HSE06": {"broken": ["In23–O227", "Zn42–O227", "O256–H271"], "formed": ["Ga35–O256", "Zn42–O258", "O227–H271"]}, "barrier_eV": {"HSE06": 0.37, "HISS": 0.4, "r²SCAN": 0.37}, "reverse_barrier_eV": {"HSE06": 0.25, "HISS": 0.29, "r²SCAN": 0.18}, "reaction_energy_eV": {"HSE06": 0.12, "HISS": 0.1, "r²SCAN": 0.19}, "agreement_of_the_functionals": {"spread_of_the_barrier": "0.03 eV, or 8% of HSE06's barrier", "all_give_the_reaction_energy_one_sign": true}, "paths": {"HSE06": {"distance_along_it_angstrom": [0.0, 0.5, 0.99, 1.5, 1.9, 2.35, 2.76], "uncorrected_energy_eV": [0.0, 0.04, 0.14, 0.41, 0.23, 0.21, 0.18], "lengths_angstrom": {"In23–O227": [2.34, 2.47, 2.81, 3.16, 3.14, 3.11, 3.12], "Ga35–O256": [2.4, 2.42, 2.42, 2.31, 2.09, 2.04, 2.02], "Zn42–O227": [2.04, 2.04, 2.03, 2.1, 2.18, 2.25, 2.36], "Zn42–O258": [3.16, 3.12, 3.05, 2.98, 2.92, 2.5, 2.19], "O227–H271": [2.54, 2.18, 1.79, 1.21, 1.0, 0.99, 0.99], "O256–H271": [0.97, 0.97, 0.99, 1.24, 1.69, 1.77, 1.81]}}, "r²SCAN": {"distance_along_it_angstrom": [0.0, 0.46, 0.83, 1.24, 1.69, 2.0, 2.29], "uncorrected_energy_eV": [0.0, 0.02, 0.07, 0.18, 0.42, 0.29, 0.26], "lengths_angstrom": {"Ga6–O258": [2.27, 2.54, 2.72, 2.84, 2.9, 2.93, 3.0], "In23–O227": [2.32, 2.39, 2.54, 2.84, 3.14, 3.14, 3.11], "Ga35–O256": [2.36, 2.35, 2.36, 2.35, 2.25, 2.09, 2.04], "O227–H271": [2.56, 2.37, 2.1, 1.74, 1.22, 1.02, 1.0], "O256–H271": [0.97, 0.97, 0.98, 1.0, 1.25, 1.6, 1.77]}}}, "hydrogen's_vibrations_in_r²SCAN": {"moving_atoms_with_all_others_held": ["H271"], "harmonic_modes_per_cm": {"start": [668, 954, 3488], "top": ["818i", 1373, 1480], "end": [919, 1193, 3008]}, "zero_point_energy_to_add_eV": {"barrier": {"H": -0.14, "D": -0.099}, "reverse_barrier": {"H": -0.141, "D": -0.099}, "reaction_energy": {"H": 0.001, "D": 0.0}}}, "rates": {"about": "Estimates as (kT/h) exp(−barrier/kT), with any zero-point term above, and with no entropy or tunnelling. They are for atoms that already lie as at that end, so the supply of a reactant isn't in them. A barrier under 0.15 eV has none, nor has a path with no top between its ends, or an end that is held or that lies over a dip. The isotope ratio is from the harmonic partition functions of the modes above. An error of 0.1 eV is a factor of 18 at 125 °C, and of 6 at 400 °C.", "forward at 125 °C": {"log10_per_second": {"HSE06": 10.0, "HISS": 9.6, "r²SCAN": 10.0}, "spread_in_decades": 0.4, "rate_over_that_with_D_for_every_moving_H": 3.7}, "forward at 400 °C": {"log10_per_second": {"HSE06": 11.4, "HISS": 11.2, "r²SCAN": 11.4}, "spread_in_decades": 0.2, "rate_over_that_with_D_for_every_moving_H": 2.4}}, "electrons_in_HSE06": {"gap of amorphous InGa₃Zn₂O₈, eV": 2.86, "start": {"iao_charges": {"H271": 0.38, "O227": -1.1, "O256": -0.69}}, "top": {"iao_charges": {"H271": 0.35, "O227": -1.0, "O256": -0.74}}, "end": {"iao_charges": {"H271": 0.38, "O227": -0.92, "O256": -0.78}}}, "ends_in_HSE06": {"start": [{"atom": "H271", "bonds_angstrom": {"O256": 0.968}}, {"atom": "O227", "bonds_angstrom": {"Zn58": 1.951, "Ga4": 1.977, "Zn42": 2.043, "In23": 2.337}, "bond_angles_degrees": [83.6, 88.9, 101.5, 109.1, 122.4, 137.7]}, {"atom": "O256", "bonds_angstrom": {"H271": 0.968, "Ga34": 1.917, "Ga32": 1.976}, "bond_angles_degrees": [104.9, 113.3, 120.5]}], "end": [{"atom": "H271", "bonds_angstrom": {"O227": 0.986}}, {"atom": "O227", "bonds_angstrom": {"H271": 0.986, "Zn58": 1.971, "Ga4": 1.99}, "bond_angles_degrees": [104.0, 108.4, 130.9]}, {"atom": "O256", "bonds_angstrom": {"Ga34": 1.848, "Ga32": 1.903, "Ga35": 2.02}, "bond_angles_degrees": [102.2, 119.7, 120.0]}]}, "near_atoms_in_HSE06_angstrom": {"start": {"H271": [-0.22, 0.67, -0.24], "O227": [-0.32, -1.33, 1.31], "O256": [0.51, 1.05, -0.76], "Zn42": [-1.04, 0.45, 1.98], "Ga34": [2.24, 0.63, -0.03], "Zn58": [1.33, -2.01, 0.5], "Ga32": [0.08, 0.61, -2.64], "O87": [-2.33, 0.2, 0.5], "O257": [0.29, -1.23, -2.41], "O195": [1.87, 0.53, 1.78], "Ga4": [-2.1, -1.73, 0.56], "O91": [-0.37, 2.25, 1.56], "O121": [2.54, -1.12, -0.66], "O80": [-1.84, 1.05, -2.36], "Ga35": [0.47, 3.31, 0.04], "Zn50": [1.43, -0.84, 3.05], "O135": [2.15, 0.55, -2.8], "O231": [2.06, 2.99, 0.85], "O109": [-0.07, 3.45, -1.68], "O232": [-1.61, -3.62, 1.03], "O127": [-2.92, -1.91, 2.28], "O258": [0.06, -1.49, 4.22], "In23": [-0.99, -2.78, 3.01]}, "top, those over 0.1 Å from the start": {"H271": [0.0, 0.0, 0.0], "O227": [-0.26, -0.94, 0.72], "O256": [0.48, 0.96, -0.63], "Zn42": [-1.13, 0.53, 1.94], "Zn58": [1.36, -2.03, 0.4], "Ga32": [0.06, 0.66, -2.5], "O87": [-2.58, 0.18, 0.65], "Ga35": [0.4, 3.17, 0.03], "O232": [-1.33, -3.44, 1.01], "O258": [-0.09, -1.38, 3.97], "In23": [-1.05, -2.9, 3.06]}, "end, those over 0.1 Å from the start": {"H271": [-0.15, -0.32, 0.07], "O227": [-0.24, -1.13, 0.62], "O256": [0.57, 1.15, -0.7], "Zn42": [-1.08, 0.41, 2.2], "Zn58": [1.44, -2.12, 0.31], "Ga32": [0.09, 0.72, -2.48], "O87": [-2.47, 0.16, 0.78], "O91": [-0.41, 2.18, 1.69], "O121": [2.65, -1.09, -0.72], "Ga35": [0.41, 3.06, -0.04], "O231": [2.01, 3.08, 0.87], "O232": [-1.4, -3.51, 1.01], "O258": [-0.29, -1.11, 3.57], "In23": [-1.07, -2.92, 3.03]}}, "other_routes_in_r²SCAN": ["Its top lies 0.05 eV over the given one's.", "Its top lies 0.29 eV over the given one's."], "run_times": ["r²SCAN relaxation in our DFT code (270 atoms): 85 s on 16 vCPUs (AMD EPYC).", "r²SCAN single point with a search for lower states in our DFT code, 4 runs (270 to 271 atoms): 137 to 216 s each on 16 vCPUs (AMD EPYC).", "sketches of the reaction's routes from a model of springs: 8 s on 2 vCPUs (AMD EPYC).", "searches for saddles and their ends with a learned potential, and not DFT (271 atoms): 33 s on one shared H100.", "r²SCAN single point in our DFT code, 4 runs (271 atoms): 50 to 95 s each on 16 vCPUs (AMD EPYC, Intel Xeon).", "r²SCAN relaxation of a reaction's end in our DFT code, 8 runs (271 atoms): 97 to 164 s each on 16 vCPUs (AMD EPYC).", "r²SCAN elastic band in our DFT code, 3 runs (271 atoms): 661 to 875 s each on 16 vCPUs (AMD EPYC).", "HSE06 relaxation in our DFT code (270 atoms): 25 s on one H200.", "HSE06 single point with a search for lower states in our DFT code (270 atoms): 588 s on 32 vCPUs (AMD EPYC).", "HSE06 relaxation of a reaction's end in our DFT code, 2 runs (271 atoms): 17 s each on one H200.", "HSE06 elastic band in our DFT code (271 atoms): 90 s on one H100.", "HSE06 single point with a search for lower states in our DFT code (271 atoms): 37 s on one H100.", "HSE06 single point with a search for lower states in our DFT code, 2 runs (271 atoms): 35 to 38 s each on one H200.", "HISS single point with a search for lower states in our DFT code, 2 runs (271 atoms): 76 to 95 s each on one H200.", "HISS single point with a search for lower states in our DFT code (270 atoms): 559 s on 32 vCPUs (AMD EPYC).", "HISS single point with a search for lower states in our DFT code (271 atoms): 57 s on one H100.", "r²SCAN displacements of hydrogen in our DFT code, 3 runs (271 atoms): 213 to 297 s each on 16 vCPUs (AMD EPYC)."]}